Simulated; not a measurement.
{"formula": "Au5Ga2Bi2", "space_group": "P-1", "property": "orbital make-up of the electronic states", "method": {"name": "r²SCAN, with Löwdin's projections of the states", "program": "our DFT code", "known_error": "In our tests on 61 crystals, our DFT code and VASP agreed within 0.05 eV on a centre and 1 point on a share nine times in ten, but another choice of orbitals often changes a share by 10 to 60% of itself, and typically moves a centre by 0.1 eV, or by 0.3 for an early metal's d and 0.7 for a metal's p."}, "notes": ["Our DFT code projects the states on free atoms' orbitals, made orthogonal by Löwdin's method, and our own script averages over energy, so counts and shares are approximate.", "A shell's centre is the mean energy of the middle 80% of its filled states, over all its element's atoms, and its marks are the means around their 10% and 90% points. Its count includes its share of the bonds, so a formally empty shell has one too.", "Energies are from the Fermi level, and states are counted down to −12 eV, or −17 for Ga 4s, Ga 4p, Bi 6s and Bi 6p. A shell may have gaps between its marks, so its centre is a mean and needn't be a level. Weight in a distant band can pull a mark far out, and the centre too.", "Densities of states are of both spins, and are converged to about 5%, except beside narrow peaks and in dips. Those at the Fermi level are averaged over about 0.1 eV, so beside a steep edge they take in its tail.", "The rest of the states lies in shells that aren't named, such as most elements' outer s, or in no orbital, as between the atoms. Most metals' empty p shells aren't projected on, so their neighbours' counts and shares take in part of that weight.", "These states are calculated without spin–orbit coupling, which would split Au 5d and Bi 6p."], "caution": "The crystal's structure or ground state is in some doubt; see the notes after the results.", "structure": {"cell": {"a": 4.585, "b": 7.149, "c": 7.419, "alpha": 65.93, "beta": 75.51, "gamma": 72.56}, "sites": [["Au", "1a", 0, 0, 0], ["Au", "2i", 0.192, 0.0481, 0.5909], ["Au", "2i", 0.3881, 0.2924, 0.9312], ["Ga", "2i", 0.3661, 0.9595, 0.2601], ["Bi", "2i", 0.1549, 0.4645, 0.245]], "relaxed_in": "r²SCAN", "starting_structure": "a calculated one from the Alexandria database"}, "values": {"filled_shells": {"Au 5d": {"electrons_per_atom": 9.6, "centre_eV": -4.84, "lower_mark_eV": -6.2, "upper_mark_eV": -3.4}, "Ga 4s": {"electrons_per_atom": 1.4, "centre_eV": -6.75, "lower_mark_eV": -9.3, "upper_mark_eV": -1.4}, "Ga 4p": {"electrons_per_atom": 2.4, "centre_eV": -3.85, "lower_mark_eV": null, "upper_mark_eV": -0.6}, "Bi 6s": {"electrons_per_atom": 1.9, "centre_eV": -10.98, "lower_mark_eV": -12.0, "upper_mark_eV": -4.8}, "Bi 6p": {"electrons_per_atom": 3.1, "centre_eV": -2.83, "lower_mark_eV": -5.9, "upper_mark_eV": -0.4}}, "states_at_the_fermi_level_per_eV_per_atom": 0.36, "mean_states_per_eV_per_atom_in_ranges_from_the_fermi_level": {"−1.5 to 0 eV": 0.4, "−0.3 to 0 eV": 0.35, "0 to 0.3 eV": 0.37, "0 to 1.5 eV": 0.38}, "shares_at_the_fermi_level_percent": {"Bi 6p": 43, "Ga 4p": 24, "Au 5d": 13, "Ga 4s": 5, "Bi 6s": 1, "the rest": 15}, "states_at_the_fermi_level_per_eV_per_atom_of_its_element": {"Au 5d": 0.085, "Ga 4s": 0.073, "Ga 4p": 0.38, "Bi 6s": 0.019, "Bi 6p": 0.69}}, "ground_state": {"method": "r²SCAN", "program": "our DFT code", "energy_above_hull_meV_per_atom": 80, "magnetic_order": "none"}, "notes_on_the_results": {"notes": ["Part of Ga 4p lies far down, among the s bands, which pull its lower mark down to −7.7 eV, so that isn't given as a value.", "Within 1.5 eV of the Fermi level the density of states, per eV and atom and averaged over about 0.1 eV, is highest (0.47) at −0.90 eV. Within 1.5 eV of the Fermi level it is lowest (0.35) at −0.25 eV.", "The remaining notes are on the crystal's structure and ground state.", "Started from a learned potential's guess instead, DFT relaxes the crystal into another form, with space group P-1 and 22.47 Å³ per atom, which is 24 meV per atom lower, and which the energy above the hull doesn't count."]}, "run_times": {"this_property": ["Our DFT code, r²SCAN single point with density of states (9 atoms, 288 k-points, 1,650-point k-mesh for the density of states): 67 s on 16 vCPUs (AMD EPYC)."]}}